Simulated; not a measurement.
{"formula": "K2AgAs3Se6", "space_group": "P2_1/c", "property": "point defect", "of": {"defect": "As on Ag's site"}, "method": {"name": "DD-RSH-CAM supercell at one k-point, with the atoms held where r²SCAN+rVV10 left them after a search in PBEsol, and corrected for its size", "program": "VASP 6.6.1, with our DFT code for the band gap and the permittivities, and pydefect 0.10.1 for the correction"}, "notes": ["Charges from +4 to 0 were calculated, in a supercell of 96 atoms whose images lie 14.7 Å apart. There, at one mean-value k-point, away from Γ, VASP relaxed 18 defect structures with PBEsol, and then, with r²SCAN+rVV10, the best at each charge that the defect held. A relaxation stops, often at its first step in the second functional, once it is predicted to gain under 4 meV more in the first or 8 meV in the second, and that gain is counted. One that runs out of steps may have up to 50 meV left. The size correction (after Kumagai and Oba) uses a static permittivity of 8.9 to 11.8 by axis.", "Only the nearest neighbours are listed, so longer bonds may be left out.", "The remaining notes are on the crystal's structure and ground state.", "r²SCAN+rVV10 puts Cu's and Ag's filled d levels too high, so such a compound's gap is typically 0.6 to 1.1 eV too narrow, and can close."], "caution": "Some of these results are doubtful; see the notes after them.", "structure": {"cell": {"a": 12.598, "b": 7.504, "c": 17.93, "beta": 127.96}, "sites": [["K", "4e", 0.0846, 0.1175, 0.2399], ["K", "4e", 0.2813, 0.6331, 0.6133], ["Ag", "4e", 0.0266, 0.0097, 0.4269], ["As", "4e", 0.2816, 0.0919, 0.6575], ["As", "4e", 0.3341, 0.558, 0.3699], ["As", "4e", 0.3863, 0.169, 0.5066], ["Se", "4e", 0.0889, 0.2234, 0.056], ["Se", "4e", 0.1527, 0.6924, 0.229], ["Se", "4e", 0.2158, 0.0943, 0.9196], ["Se", "4e", 0.2522, 0.5844, 0.959], ["Se", "4e", 0.3839, 0.2098, 0.8142], ["Se", "4e", 0.4582, 0.2426, 0.6644]], "relaxed_in": "r²SCAN+rVV10", "starting_structure": "a measured one from the Crystallography Open Database"}, "values": {"host_band_gap_eV": 2.57, "stable_charges": [2, 0], "further_charges_may_be_stable": true, "transition_levels": [{"charges": "+2/0", "above_valence_band_eV": 1.05, "below_conduction_band_eV": 1.51}]}, "ground_state": {"method": "r²SCAN+rVV10", "program": "our DFT code", "energy_above_hull_meV_per_atom": 0, "magnetic_order": "none"}, "notes_on_the_results": {"notes": ["VASP then ran DD-RSH-CAM on three of the defect's structures and on the perfect cell, with the atoms held. Those are the states that were stable in r²SCAN or might become so, and the hybrid hasn't tested any other charge. The valence-band top is the perfect cell's highest level, moved by r²SCAN's step from its k-point to the true top, and the gap of 2.6 eV is DD-RSH-CAM's by our DFT code. DD-RSH-CAM's share of exact exchange falls from 100% at short range to 15% at long range, which is the inverse of the crystal's electronic permittivity, and is half way between at 0.4 Å.", "As the Fermi level rises through the gap, the defect's charge goes from +2 to 0. (+2/0) lies 1.05 eV above the valence-band top and 1.51 eV below the conduction-band bottom. It takes more than one electron at once, but there the charge +1 lies 0.09 eV higher, so near that a negative U isn't shown. No negative state was found to be stable in the gap.", "Counting from the valence-band top, the study from r²SCAN+rVV10's energies, in HSE06's gap of 2.1 eV, has (+2/0) at 0.66 eV. That puts (+2/0) 1.48 eV below HSE06's conduction-band bottom.", "At a charge of +2, it has 4 Se at 2.44 to 2.68 Å, where Ag had 4 Se at 2.63 to 2.78 Å and 1 Ag at 3.08 Å (of which 1 Ag is now 3.56 Å away), and lies 0.6 Å off the site, and one Se atom has moved 0.8 Å towards the defect's site. At a charge of 0, it has 3 Se at 2.43 to 2.95 Å and 1 As at 2.64 Å, where Ag had 4 Se at 2.63 to 2.78 Å and 1 Ag at 3.08 Å (of which 1 Ag is now 3.42 Å away and 1 Se is now 3.02 Å away), and lies 0.7 Å off the site.", "No run was made at a negative charge, since the search stops where PBEsol shows no level of the defect's own for more electrons, so such a state isn't ruled out."], "on_the_method": {"known_error": "This sort of defect wasn't checked systematically, but donors' levels deeper than 0.1 eV were 0.4 eV from measured ones on average, and anion vacancies' 0.2 eV."}}, "run_times": {"this_property": ["Our DFT code, r²SCAN DFPT permittivity and Born charges with their ground state (48 atoms, 12 k-points, further k-points of its own for the field's response): 5.8 min on 16 vCPUs (Intel Xeon).", "Our DFT code, RPA@r²SCAN dielectric matrix at one q-point with its ground state (48 atoms, 1 k-point, 5,575 empty bands, 100 eV screening cutoff): 42 min on 16 vCPUs (Intel Xeon).", "Our DFT code, DD-RSH-CAM single point (48 atoms, 4 k-points): 11 min on 32 vCPUs (Intel Xeon).", "Our DFT code, DD-RSH-CAM's screened stand-in single point with band energies (48 atoms, 4 k-points, bands at 3 k-points): 3.0 h on 32 vCPUs (Intel Xeon).", "Our DFT code, r²SCAN single point, 2 runs (48 atoms): 25 s (12 k-points) and 40 s (32 k-points) on 16 vCPUs (Intel Xeon).", "Our DFT code, r²SCAN single point with band energies, 4 runs (48 atoms): from 31 s (18 k-points, bands at 4 k-points) to 2.2 min (12 k-points, bands at 55 k-points) on 16 vCPUs, summing to 5.6 min.", "Our DFT code, HSE06 single point with band energies (48 atoms, 4 k-points, bands at 3 k-points): 1.8 h on 32 vCPUs (Intel Xeon).", "Our DFT code, r²SCAN DFPT Γ-point phonons, permittivity and Born charges with their ground state (48 atoms, 12 k-points, further k-points of its own for the field's response): 22 min on 16 vCPUs (Intel Xeon).", "pydefect, finite-size charge corrections, 17 runs: 2 to 3 s each on 4 vCPUs (AMD EPYC), summing to 49 s.", "Its runs, timed or not, include those on the perfect crystal, and the semilocal search for the defect's structures."]}}